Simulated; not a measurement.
{"formula": "AcAmN2", "space_group": "R-3m", "property": "optical response and colour of a metal", "method": {"name": "r²SCAN", "program": "dft", "known_error": "In our tests on 21 metals, its reflectance near 633 nm missed the measured one by 4 percentage points in the median, but by 19 to 28 in copper, TiN and AuAl₂, and in an earlier test by 38 in VN."}, "notes": ["The spectrum is that of independent particles, without local fields or spin–orbit coupling. The free electrons' damping isn't calculated, but taken as 0.1 eV. The transitions between bands are smeared by 0.1 eV, and their lifetimes, which would smooth peaks and dips, are left out.", "A reflectance is a flat surface's at normal incidence, and the colour is that of its mirror reflection in daylight. They and ε are means over polarisations. The film is free-standing and has that mean ε, and the sunlight is AM1.5G. The sphere is far smaller than the wavelength, and a value for a range is a mean over photon energy. The dip is the lowest clear local minimum from 390 to 750 nm, and its place is only rough.", "These are the figures of the magnetic order that is given, and can change much with that order. The plasma energy and colour can be far off if the moments are false. Correlation, which makes the electrons of a narrow f band heavier, is left out, so the real plasma energies are probably lower. r²SCAN misplaces the f levels of Am, so the transitions from or to them are unreliable.", "The lowest plasmon is taken as the first energy at which ε₁ rises through zero with an ε₂ under 2, or under 5 if that zero is sharp. The strongest peak of energy loss can lie far higher. Over 8 eV ε₁ often grazes zero, so the plasmon can be many eV wide, and another zero could have counted. Its energy hasn't been tested against measurement.", "The remaining notes are on the crystal's structure and ground state.", "Nearly all the compounds of Am from which the hull is built are copies of like elements' compounds, so a missing competing phase is likelier than usual.", "A partly filled 5f shell has several states in r²SCAN, and a calculation can end in one that is up to 0.1 eV per atom above the lowest, with another gap and another ranking of the magnetic orders. In our tests, r²SCAN's volumes for metals with moments on americium ran from 4 to 15% too large. In our tests against measurement, r²SCAN bound trivalent americium too weakly, by about 0.8 eV for each Am atom, and tetravalent by 0.4. So it can make americium divalent where it really isn't.", "The ground state's moments on americium are the spins alone, without the orbital moments that spin–orbit coupling brings. In trivalent americium, the usual kind, the orbital moment cancels the spin, so americium may really have no moment.", "DFT can miss strong correlation in the 5f bands of americium, so the real states at the Fermi level may be quite different.", "r²SCAN can give a metal moments that are too large, or that the real one lacks, and can choose the wrong order."], "caution": "The crystal's structure or ground state is in some doubt; see the notes after the results.", "structure": {"cell": {"a": 3.703, "c": 18.28}, "sites": [["Ac", "3a", 0, 0, 0], ["Am", "3b", 0, 0, 0.5], ["N", "6c", 0, 0, 0.2408]], "relaxed_in": "r²SCAN", "starting_structure": "a guess, made by putting other elements into another crystal's structure, with its cell estimated from like compounds, by learned potentials and a fit to DFT's volumes"}, "values": {"unscreened_plasma_energy_of_free_electrons_eV": 2.48, "least_unscreened_plasma_energy_over_polarisations_eV": 1.54, "polarisation_of_plasmon_and_onset": "across c", "lowest_plasmon_eV": 12.4, "interband_onset_eV": null, "reflectance_percent": {"450 nm": 28, "550 nm": 33, "633 nm": 28, "650 nm": 27}, "permittivity_at_633_nm": {"ε1": 5.4, "ε2": 6.1}, "dip_in_reflectance": {"wavelength_nm": 660, "reflectance_percent": 27}, "interband_ε2": {"0.5 eV": 17, "0.75 eV": 11, "1 eV": 11, "1.25 eV": 9.6, "1.5 eV": 8.5, "2 eV": 6.1, "3 eV": 4.9, "5 eV": 4.3}, "colour_CIELAB": {"L*": 63, "a*": -6, "b*": 5, "C*": 8}, "sunlight_absorbed_by_an_opaque_piece_percent": 66, "daylight_through_a_10_nm_film_percent": 48, "width_of_hyperbolic_range_eV": 0.0, "absorption_of_a_small_sphere_in_water_um2_per_um3": {"400 to 700 nm": 19, "700 to 1350 nm": 10}, "mean_interband_ε2_from_800_to_2500_nm": 10}, "ground_state": {"method": "r²SCAN", "program": "dft", "energy_above_hull_meV_per_atom": 88, "magnetic_order": "ferromagnetic"}, "notes_on_the_results": {"notes": ["The free electrons' plasma energy is 2.48 eV (2.8 across c and 1.5 along c). The plasmon is given for light polarised across c, where the crystal conducts best. That polarisation's ε₁ first rises through zero at 1.05 eV, but with an ε₂ of 10 that is too damped to count as a plasmon. The lowest zero that is sharp, or has little loss, is the plasmon at 12.40 eV.", "Up to 8 eV, the mean ε₂ of the transitions between bands has a local peak of 8.4 at 2.3 eV. For light polarised across c, the ε₂ of the transitions between bands is already over 1 at 0.3 eV, the lowest energy that is looked at, so no onset is given. A clear window, in which it stays under 1 just above the plasmon, is looked for only where the plasmon lies under 5 eV.", "At 633 nm, depending on the polarisation, it reflects 27% across c and 29% along c, a contrast of 3 points by the unrounded values.", "Between 0.5 and 5 eV, a small sphere of it in water absorbs with its most prominent peak at 2.94 eV, where its cross-section for each volume is 26 μm² per μm³ and ε is 2.3 + 6.2i. The sphere's plasmon needs ε₁ near −3.5 and a small ε₂.", "From 0.52 eV to 1.05 eV, ε₁ is negative for one polarisation and positive for another. But to count as hyperbolic it has to be larger in size than ε₂ in both, and no such range is 0.05 eV wide. Within that stretch it comes nearest at 0.66 eV, where ε is −7.2 + 15i across c and 4.7 + 9.8i along c.", "The remaining notes are on the crystal's structure and ground state.", "Spin–orbit coupling takes the ground state's density of states at the Fermi level from 0.54 to 0.83 per eV per atom. So large a change may come from a sharp peak, and is then unreliable."]}, "run_times": {"this_property": ["r²SCAN single point with independent-particle optics (4 atoms, 3,200 k-points, 46 empty bands, k·p interpolation between the k-points, spin-polarised): 3.2 min on 16 vCPUs (Intel Xeon)."]}}